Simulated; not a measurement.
{"formula": "RuSe2", "space_group": "Pa-3", "property": "relaxed structure and ground state", "method": {"name": "vdW-DF3-opt2", "program": "VASP 6.6.1", "in_general": "The crystal is relaxed with density functional theory in VASP, a plane-wave PAW code, using vdW-DF3-opt2, a nonlocal van der Waals functional, with spin. DFT starts from a learned potential's guess (PET-MAD or PET-OMat) where that lies near the starting structure, and from the starting structure too where the guess goes far. A few collinear magnetic orders are tried wherever a moment survives, and the relaxation keeps the starting symmetry unless such an order lowers it. All this is at 0 K, for perfectly ordered crystals, without zero-point energy, spin–orbit coupling or a Hubbard U. VASP gives the energies, forces and stresses, and our own optimiser moves the atoms and the cell, with the stress corrected for the finite cutoff."}, "values": {"volume_Å3_per_atom": 17.73, "density_g_per_cm3": 8.09, "formation_energy_eV_per_atom": -0.448, "band_gap_eV": 0.18, "least_direct_gap_eV": 0.53, "magnetic_order": "none"}, "structure": {"cell": {"a": 5.97}, "sites": [["Ru", "4a", 0, 0, 0], ["Se", "8c", 0.3784, 0.3784, 0.3784]], "relaxed_in": "vdW-DF3-opt2", "starting_structure": "a measured one from the Crystallography Open Database", "before_relaxation": {"space_group": "Pa-3", "cell": {"a": 5.934}, "sites": [["Ru", "4a", 0, 0, 0], ["Se", "8c", 0.3807, 0.3807, 0.3807]]}}, "measured": ["Measured at an unlisted temperature: a = 5.934 Å (Lutz et al., Acta Crystallographica C, 1990; COD 9014395). The relaxed volume is 1.8% larger. In the measured cell, the relaxed fractional coordinates put every atom within 0.03 Å of its measured place."], "notes_on_the_results": {"notes": ["Relaxed RuSe₂: space group Pa-3, 12 atoms in the primitive cell, 17.73 Å³ per atom, 8.09 g/cm³", "Neighbours: Ru has 6 Se at 2.48 Å [RuSe₆ octahedron, angles 85 to 95°]. Se has 3 Ru at 2.48 Å and 1 Se at 2.51 Å.", "Formation energy: −0.448 eV per atom, from hcp Ru (space group P6_3/mmc) and trigonal Se (space group P3_121).", "Magnetism: no moments survive from a start with parallel spins.", "Band gap (vdW-DF3-opt2): 0.18 eV, indirect, from a point near k = (0.41, 0, 0) to Γ. The least direct gap is 0.53 eV, at Γ. Here k is in the reciprocal axes of the conventional cell."]}, "run_times": {"this_calculation": ["VASP, vdW-DF3-opt2 single point, 3 runs (12 atoms): from 37 s (3×3×3 k-mesh, spin-polarised, light settings) to 42 s (128 k-points) on 16 vCPUs, summing to 2.0 min.", "The learned potential PET-OMat, finite-difference Hessian to precondition DFT's relaxation (12 atoms): 8 s on 4 vCPUs (Intel Xeon).", "VASP, vdW-DF3-opt2 relaxation (12 atoms, 54 k-points, 3 steps): 61 s on 16 vCPUs (Intel Xeon).", "VASP, vdW-DF3-opt2 single point with band energies (12 atoms, 108 k-points, bands at 81 k-points): 65 s on 16 vCPUs (AMD EPYC).", "Together these used 66 vCPU-minutes."]}}